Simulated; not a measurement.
{"formula": "PdSbS", "space_group": "P2_13", "property": "Mössbauer parameters", "of": {"nucleus": "121Sb"}, "method": {"name": "r²SCAN", "program": "dft", "known_error": "In our tests its isomer shifts missed 16 measured ones by 0.5 mm/s on average, and its quadrupole couplings missed 83 measured ones of various elements, three of them Sb's, by 10% in the median."}, "notes": ["The parameters are for atoms at rest. The coupling is eQVzz, for a tabulated quadrupole moment Q of −543 mb (Stone, IAEA, INDC(NDS)-0833, 2021).", "The isomer shift is against InSb, from the density at the nucleus by a straight line that is fitted to measured shifts. In our tests that line put InSb itself at +0.47 mm/s, and not at zero. How well it ranks similar crystals hasn't been tested.", "Spin–orbit coupling is left out, which can move the gradients at and beside Sb. In our tests it moved some heavy elements' by next to nothing, and Bi's in Bi₂Se₃ by over half."], "values": {"sites": {"Sb": {"isomer_shift_mm_per_s": -2.43, "quadrupole_coupling_mm_per_s": -10.35, "Vzz_1e21_V_per_m2": 23.6, "asymmetry": 0, "Vzz_axis": "along ⟨111⟩ (towards a neighbouring S)"}}}, "structure": {"cell": {"a": 6.244}, "sites": [["Pd", "4a", 0.0083, 0.0083, 0.0083], ["Sb", "4a", 0.3812, 0.3812, 0.3812], ["S", "4a", 0.6114, 0.6114, 0.6114]], "relaxed_in": "r²SCAN", "starting_structure": "a calculated one from the Materials Project"}, "ground_state": {"method": "r²SCAN", "program": "dft", "energy_above_hull_meV_per_atom": 0, "magnetic_order": "none"}, "notes_on_the_results": {"notes": ["By Löwdin's projections, Sb's valence shell holds 1.75 s and 2.87 p electrons, of which the p orbital along the axis of Vzz holds 0.76 electrons, and the two across it 1.06 each on average. These counts move charge from anions to cations, so they compare only between sites with like neighbours, and to about 0.03 electron. They can explain a change of tens of percent in a gradient, but no smaller one. In a few test crystals an s electron was worth about −19 mm/s of shift, and a p electron +1."]}, "run_times": {"this_property": ["r²SCAN single point with electric field gradients (12 atoms, 864 k-points): 11 s on 16 vCPUs (AMD EPYC).", "r²SCAN single point with electric field gradients (12 atoms, 432 k-points): 20 s on 4 vCPUs (Intel Xeon).", "r²SCAN single point (12 atoms, 432 k-points): 20 s on 4 vCPUs (AMD EPYC).", "Together these used 5.6 vCPU-minutes."]}}